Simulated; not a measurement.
{"formula": "Sc7Si2Te2", "space_group": "Imm2", "property": "magnetic moments under pressure", "method": {"name": "r²SCAN, from cells of slightly less and more volume with the shape and atoms relaxed, at 0 K", "program": "dft", "known_error": "In our tests of r²SCAN on three strongly magnetic metals, the net moment's fall with pressure was within 12% of the measured one in two of them, but three times too small in YFe₂, and in 29 crystals whose d ln m/d ln V was 1 or more, another meta-GGA found no magnetic order in half, and typically differed by a factor of two in the rest."}, "notes": ["The values leave out spin–orbit coupling.", "The remaining notes are on the crystal's structure and ground state.", "r²SCAN can give a metal moments that are too large, or that the real one lacks, and can choose the wrong order."], "caution": "The crystal's structure or ground state is in some doubt; see the notes after the results.", "structure": {"cell": {"a": 4.006, "b": 13.854, "c": 8.791}, "sites": [["Sc", "2a", 0, 0, 0], ["Sc", "4d", 0, 0.1312, 0.4034], ["Sc", "4d", 0, 0.3162, 0.6147], ["Sc", "4d", 0, 0.3475, 0.2439], ["Si", "4d", 0, 0.2341, 0.9238], ["Te", "2a", 0, 0, 0.661], ["Te", "2b", 0, 0.5, 0.7607]], "relaxed_in": "r²SCAN", "starting_structure": "a calculated one from the Alexandria database"}, "values": {"log_moment_slope_with_log_volume": 1.65, "hydrostatic_bulk_modulus_GPa": 78.0}, "ground_state": {"method": "r²SCAN", "program": "dft", "energy_above_hull_meV_per_atom": 35, "magnetic_order": "antiferromagnetic", "kind_of_order_is_decided_in_this_method": false}, "notes_on_the_results": {"notes": ["With 2% less and more volume (steps of 0.02 in ln V), and the shape and atoms relaxed, in the same magnetic order, the pressure changes by +1.63 and −1.49 GPa, which is a bulk modulus of 78.0 GPa. Each 1% of volume changes a by 0.28%, b by 0.37% and c by 0.35%.", "The integral of the spin density's size, which is 0.16 μB per atom, changes by −3.26% when squeezed and by +3.33% when stretched, so d ln m/d ln V is 1.65.", "The remaining notes are on the crystal's structure and ground state.", "The magnetic order is undecided, since the lowest states are too close to rank with confidence."]}, "run_times": {"this_property": ["r²SCAN relaxation in a fixed cell, 9 runs (22 atoms, 180 k-points, spin-polarised): from 3.2 min to 7.0 min (both of those: 3 steps) on 16 vCPUs (AMD EPYC), summing to 39 min."]}}